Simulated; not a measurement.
{"formula": "KAu(SO4)2", "space_group": "P-1", "property": "effective masses", "method": {"name": "r²SCAN without spin–orbit coupling or phonons, as the bare bands' conductivity masses, averaged over each edge's carriers at 300 K", "program": "The DFT code and BoltzTraP2 26.3.1"}, "notes": ["A carrier's mass is the harmonic mean over directions.", "The distance to the next band is the least at one k-point, among the states within 0.1 eV of the edge.", "Spin–orbit coupling on its heavy atoms can change the masses markedly.", "Values are capped at 50 mₑ. A heavier mass is only rough, and the interpolation's noise can make it far too light.", "Coordinates of k are in the reciprocal axes of the conventional cell.", "The remaining notes are on the crystal's structure and ground state.", "In our tests on compounds of Rh, Ir, Pd, Pt or Au with oxygen or a halogen, the gap in r²SCAN was typically 30 to 50% narrower than HSE06's, which may itself be too wide."], "caution": "Some of these results are doubtful; see the notes after them.", "structure": {"cell": {"a": 4.231, "b": 4.965, "c": 8.906, "alpha": 71.91, "beta": 83.64, "gamma": 72.08}, "sites": [["K", "1a", 0, 0, 0], ["Au", "1b", 0, 0, 0.5], ["S", "2i", 0.4373, 0.3551, 0.2609], ["O", "2i", 0.2108, 0.3268, 0.4084], ["O", "2i", 0.247, 0.9098, 0.697], ["O", "2i", 0.3011, 0.3192, 0.1293], ["O", "2i", 0.5046, 0.6331, 0.2357]], "relaxed_in": "r²SCAN", "starting_structure": "a calculated one from the Alexandria database"}, "values": {"electron_mass_mₑ": 14, "electron_masses_by_direction_mₑ": {"at 31° from a": 6.7, "at 6° from [11−1]": 22, "at 29° from b": "over 50"}, "electron_density_of_states_mass_mₑ": 16, "effective_density_of_conduction_states_at_300_K_per_cm3": 1.6e+21, "conduction_bottom_at": "near k = (0.16, 0.15, −0.15)", "distance_to_the_next_conduction_band_eV": 3.24, "hole_mass_mₑ": 3.4, "hole_masses_by_direction_mₑ": {"at 15° from a": 1.6, "at 31° from [1−11]": 6.1, "at 3° from [1−1−1]": 11}, "hole_density_of_states_mass_mₑ": 3.9, "effective_density_of_valence_states_at_300_K_per_cm3": 1.9e+20, "valence_top_at": "zone-boundary point k = (0.5, 0.5, 0.5)", "distance_to_the_next_valence_band_eV": 0.24}, "ground_state": {"method": "r²SCAN", "program": "dft", "energy_above_hull_meV_per_atom": 0, "magnetic_order": "none"}, "notes_on_the_results": {"notes": ["Electrons, whose edge lies at a point near k = (0.16, 0.15, −0.15): 6.71 mₑ at 31° from a, 21.9 at 6° from [11−1] and 82 at 29° from b, with a harmonic mean of 14.5. Their density-of-states mass, with all bands and valleys, is 15.8 mₑ. At the edge's own wavevector, the next band lies 3.86 eV higher. Among the states within 0.1 eV of the edge, that vertical distance falls to about 3.24 eV."], "on_the_method": {"known_error": "We have no test on bands as narrow as its electrons' and holes', whose masses depend strongly on the functional, and whose real carriers often hop as small polarons."}}, "run_times": {"this_property": ["r²SCAN single point with band energies, 4 runs (12 atoms, 72 k-points): from 9 s (bands at 170 k-points) to 15 s (bands at 320 k-points) on 16 vCPUs (Intel Xeon), summing to 44 s.", "r²SCAN single point with band energies (12 atoms, 72 k-points, bands at 1 k-point): 14 s on 4 vCPUs (Intel Xeon).", "BoltzTraP2, band interpolation and Boltzmann transport (12 atoms, 3 bands, 431 irreducible k-points): 3 s on 4 vCPUs (AMD EPYC).", "Together these used 13 vCPU-minutes."]}}